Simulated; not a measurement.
{"step": "MoO(NH)Cl4* + H* → MoO(NH)Cl3* + HCl*", "face": "β-Mo₂N(001)", "about": "Part of a network of reactions for the thermal atomic layer deposition of Mo2N on itself. The slab was cut from the crystal at rev-vdW-DF2's lattice (a = 4.244, c = 7.987 Å), and is 10.3 Å thick, with its lowest 67% of atoms held and Mo and N outermost. In rev-vdW-DF2 it had the lowest surface energy of 12 endings with the film's own formula, of 8 low-index faces that aren't polar, each in its smallest cell. In rev-vdW-DF2's tests of this slab with Cl, CO and an adatom, a finer k-mesh than the energies' moved an energy of adsorption by up to 0.03 eV (1.3%), a wider cell (where the site was the same) by 0.01 eV (0.4%), and more held layers by 0.01 eV (0.6%), where the percentages are of those energies' mean size. In rev-vdW-DF2 3.5% of the bulk crystal's phonon modes are imaginary, down to 125i cm⁻¹, so it may distort, though this slab didn't. By that functional's static energies this ending would take up more N wherever the film is stable, so a lone fragment here binds to a face that would probably be partly covered. Vibrations are taken on a rigid slab, so by the reduced mass the stretch of a bond to one of its N, other than H's, can be a quarter or more too low. The film is taken to be this form of the crystal, though it may grow in another, or be amorphous.", "method": "Plane-wave PAW DFT in our DFT code. rev-vdW-DF2 made the structures and vibrations, from starts that learned potentials proposed, and r²SCAN+rVV10, optB88-vdW and RPBE are single points on those structures. optB88-vdW is close kin to rev-vdW-DF2, so their agreement shows little, and RPBE has no dispersion, so it binds large fragments too weakly. A star marks what is adsorbed. Each fragment is alone in its cell on a clean face, where a film that grows is crowded and rough. Energies are electronic, with no zero-point energy unless they say so. The slab is Mo72N36, with its lowest 72 atoms held, in a cell of 1.08 nm² by 27.5 Å, with a dipole correction. Its k-mesh is 2×2 shifted for structures and 3×3 shifted for energies, which are extrapolated from a Gaussian smearing of 0.2 eV. Each energy had a search for lower electronic states. rev-vdW-DF2's also tested for a magnet, and the other methods have spin only where it found one. Wavenumbers are with the slab held still, so by the reduced mass the stretch of a bond to one of its atoms is too low, by up to about half where that atom is much the lighter. Reactants and products are each at their lowest found, and apart, from runs that aren't among those timed here. Atoms count as bonded within 1.22 times the sum of their covalent radii plus 0.1 Å, and hollows of different stacking aren't told apart.", "search": "The learned potential PET-MAD began 36 scans and 80 guesses with the bonds half made, and refined the lowest. Another learned potential climbed from 32 copies of the lowest tops. DFT tried 1 of the lowest paths, and a lower one may exist. Moves between sites and conformers are taken to be faster than the step. One calculator jumped between all these structures, which is the likely cause of any warning on its trajectory's energy.", "known_errors": ["Against 15 barriers of small molecules on Ru, Rh, Ir and NiAl, derived from measurements (three are those of functionals that match molecular beams, one of them RPBE), the mean absolute error was 0.41 eV (46% of the mean size) in rev-vdW-DF2, 0.50 (55%) in r²SCAN+rVV10, 0.35 (39%) in optB88-vdW and 0.16 (18%) in RPBE. On average rev-vdW-DF2 put the 7 from the gas 0.56 eV (77%) too low, the 5 splittings on the surface 0.29 eV (31%) too low and the 3 recombinations 0.28 eV (22%) too high. In rev-vdW-DF2, 29 differences between them of over 0.2 eV (0.87 on average) were 58% off, and 86% had the right sign. So rev-vdW-DF2 missed our pass mark (0.2 eV and 25%, with differences under 50% off and 85% right in sign). RPBE met it. Trends between faces are barely tested. No measured case had a halogen, a precursor or a large ligand, or was on Mo or a silicide.", "In all 26 whole reactions that were checked against tabulated enthalpies (of metal halides, carbonyls and RuO₄), all four methods put the way from the gaseous precursor to the film too far uphill, by a mean 1.6 to 1.9 eV a molecule (47% to 57% of the mean size). Their spread doesn't show this error, and how it's shared among the steps is unknown.", "A random 162 steps were searched again on PET-MAD alone, about three times as hard and from another seed. In rev-vdW-DF2 its top was over 0.1 eV lower (about 14% of a typical barrier) in 24, and that much higher in 11. Only 10 of the lower ones were converged saddles that lead to the products, and those were at most 0.5 eV lower.", "As a test of the program alone, VASP made r²SCAN+rVV10 single points on the same structures for 1099 steps of smaller fragments without spin. Its barriers differed from our DFT code's by a mean 0.004 eV (0.6% of their mean size), and by at most 0.03."], "outcome": "On the lowest proposed path DFT couldn't converge this step's saddle, so the barrier is only an estimate, which may be too high or too low. The top is no stationary point: DFT relaxed it with its reacting coordinates held where PET-MAD's path was highest, and with springs on any other bond within the adsorbate that was about to part. ", "reaction_energy_eV": {"rev-vdW-DF2": -0.5, "r²SCAN+rVV10": -0.46, "optB88-vdW": -0.48, "RPBE": -1.15, "range": "0.69 eV, 107% of their mean size (0.04 eV without RPBE)", "signs": "agree"}, "in_rev-vdW-DF2": {"apart": {"MoO(NH)Cl4*": "Mo to 3 Mo; Cl to 1 Mo (×3); N to 1 Mo; O to 4 Mo", "H*": "H to 4 Mo", "MoO(NH)Cl3*": "Mo to 4 Mo; Cl to 1 Mo (×2); N to 1 Mo; O to 1 Mo", "HCl*": "Cl to 1 Mo"}, "at_the_top": {"bonds_to_the_slab_Å": {"Mo1–N(s)": [2.07], "Mo1–Mo(s)": [2.43, 2.9, 3.37], "Cl2–Mo(s)": [2.68], "Cl4–Mo(s)": [2.5], "Cl5–Mo(s)": [2.5], "N6–Mo(s)": [2.08, 2.09], "O8–Mo(s)": [2.07, 2.17, 2.17, 2.27]}, "own_bonds_Å": {"Mo1–Cl3": 2.31, "Mo1–Cl4": 2.86, "Mo1–Cl5": 2.49, "Mo1–N6": 2.05, "N6–H7": 1.03, "Mo1–O8": 2.21, "Cl2–H9": 1.43}, "bader_charge_e": -2.12, "bader_charges_e": {"Mo1": 1.55, "Cl2": -0.45, "Cl3": -0.51, "Cl4": -0.57, "Cl5": -0.56, "N6": -1.19, "H7": 0.37, "O8": -1.13, "H9": 0.38}, "work_function_eV": {"clean": 4.15, "with_it": 5.17}, "d_band_centre_of_the_bonded_atoms_when_clean_eV": -0.32, "largest_move_of_a_slab_atom_Å": 0.57, "wavenumbers_cm-1": "417i 43 62 65 80 85 101 115 158 164 199 216 231 281 307 343 347 370 442 472 513 598 614 755 914 1296 3323", "structure_Å": "Mo1 0.00 0.00 1.72; Cl2 -0.66 4.40 2.13; Cl3 -0.42 0.51 3.93; Cl4 -0.80 -2.69 2.26; Cl5 2.36 -0.58 2.24; N6 -1.57 1.27 1.35; H7 -2.25 1.44 2.10; O8 0.08 -1.44 0.03; H9 -1.80 4.11 1.33; Mo(s) 2.10 -0.43 -0.23; Mo(s) -1.10 2.49 -0.27; N(s) 0.74 1.22 0.22; Mo(s) -1.55 -0.19 -0.15; Mo(s) -0.93 5.53 -0.28; Mo(s) -1.01 -3.30 -0.16; Mo(s) 0.52 -1.91 -2.04"}}, "notes": ["Past the top further bonds part, to give Mo(NH)Cl2* + HCl* + Cl* + O*, so the path doesn't end at the equation's products, and any backward rate follows only from detailed balance."], "run_times": ["a search for a fragment's poses with the learned potential PET-MAD (116 atoms): 1,591 s on 16 vCPUs (Intel Xeon).", "a search for a step's saddles with the learned potential PET-MAD (117 atoms): 4,122 s on 16 vCPUs (AMD EPYC).", "rev-vdW-DF2 search for a saddle and its ends in our DFT code, with the learned potential PET-MAD choosing the steps (117 atoms): 8,686 s on 16 vCPUs (AMD EPYC).", "rev-vdW-DF2 relaxation of a slab in our DFT code (108 atoms): 56 s on 16 vCPUs (AMD EPYC).", "rev-vdW-DF2 single point on a slab in our DFT code, with a search for lower electronic states, 3 runs (108 to 117 atoms): 31 to 1,487 s each on 16 vCPUs (AMD EPYC, Intel Xeon).", "r²SCAN+rVV10 single point on a slab in our DFT code, with a search for lower electronic states, 2 runs (108 to 117 atoms): 198 to 227 s each on 16 vCPUs (AMD EPYC).", "optB88-vdW single point on a slab in our DFT code, with a search for lower electronic states, 2 runs (108 to 117 atoms): 95 to 101 s each on 16 vCPUs (AMD EPYC, Intel Xeon).", "RPBE single point on a slab in our DFT code, with a search for lower electronic states, 2 runs (108 to 117 atoms): 73 to 122 s each on 16 vCPUs (AMD EPYC, Intel Xeon).", "searches for saddles and their ends with a learned potential, and not DFT (117 atoms): 33 s on one shared H100.", "rev-vdW-DF2 force constants of an adsorbate by finite differences in our DFT code, 2 runs (117 atoms): 638 to 704 s each on 16 vCPUs (AMD EPYC, Intel Xeon)."]}